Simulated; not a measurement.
{"formula": "Bi4GeSe7", "space_group": "P-3m1", "property": "band gap", "method": {"name": "HSE06, without phonons or spin–orbit coupling, but for the values that name the coupling", "program": "dft", "known_error": "In our tests on 56 compounds of Tl, Pb or Bi, HSE06 without spin–orbit coupling missed the measured gap by 0.5 eV on average, and was usually too wide."}, "notes": ["The change that spin–orbit coupling makes to the gap is from HSE06 made self-consistent with it.", "The gap with the coupling is the one to compare with measurement.", "In our tests on 16 gaps under 4 eV, HSE06 with the coupling was 0.2 eV narrower than measured on average, and it can be 1 eV narrower in an ionic crystal.", "The remaining notes are on the crystal's structure and ground state.", "The ground state's two gaps alone don't show whether spin–orbit coupling has inverted the bands."], "caution": "Some of these results are doubtful; see the notes after them.", "values": {"band_gap_eV": 0.86, "gap_type": "direct", "valence_top_at": "A", "conduction_bottom_at": "A", "least_direct_gap_eV": 0.86, "band_gap_with_spin_orbit_eV": 0.22, "least_direct_gap_with_spin_orbit_eV": 0.22}, "structure": {"cell": {"a": 4.114, "c": 22.826}, "sites": [["Bi", "2d", "1/3", "2/3", 0.1542], ["Bi", "2d", "1/3", "2/3", 0.4147], ["Ge", "1a", 0, 0, 0], ["Se", "1b", 0, 0, 0.5], ["Se", "2c", 0, 0, 0.2228], ["Se", "2d", "1/3", "2/3", 0.654], ["Se", "2d", "1/3", "2/3", 0.9321]], "relaxed_in": "r²SCAN+rVV10", "starting_structure": "a calculated one from the Alexandria database"}, "ground_state": {"method": "r²SCAN+rVV10", "program": "dft", "energy_above_hull_meV_per_atom": 16, "band_gap_eV": 0.65, "band_gap_with_spin_orbit_eV": 0.11, "magnetic_order": "none"}, "notes_on_the_results": {"notes": ["In so narrow a gap the coupling may have inverted the bands, which this calculation doesn't check."]}, "run_times": {"this_property": ["HSE06 single point with band energies, 2 runs (12 atoms): 25 s (27 k-points, bands at 7 k-points) and 50 s (98 k-points, bands at 6 k-points) on 16 vCPUs (AMD EPYC).", "HSE06+SOC single point with band energies, 3 runs (12 atoms, 27 k-points): from 2.9 min (bands at 1 k-point) to 3.7 min (bands at 3 k-points) on 16 vCPUs (AMD EPYC), summing to 10 min.", "Together these used 3.1 vCPU-hours."]}}